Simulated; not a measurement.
{"formula": "Ba5PtN", "space_group": "C2/c", "property": "magnetic ground state among collinear orders", "method": {"name": "r²SCAN", "program": "dft", "known_error": "On metals with no moment on V to Ni or in an f shell in our tests, it told rightly whether a magnet has a net moment or is an antiferromagnet in 4 of 7, gave moments to 7 of 18 that have no magnetic order, and made weak magnets' moments several times too large. Its competing phases and elements may have used any of our builds. Put on one zero, their energies agreed within 0.13 meV per atom in nine of ten, but about one magnetic run in fifty ended in another state."}, "notes": ["The values with spin–orbit coupling rest on a further run, with no atom moved and the spins started along c. All the others leave it out.", "r²SCAN can give a metal moments that are too large, or that the real one lacks, and can choose the wrong order."], "caution": "Some of these results are doubtful; see the notes after them.", "values": {"magnetic_order": "ferromagnetic", "kind_of_order_is_decided_in_this_method": false, "net_moment_μB_per_formula_unit": 0.22, "magnetisation_T": 0.007, "spin_polarisation_at_fermi_level_percent": -14, "with_spin_orbit": {"net_spin_moment_μB_per_formula_unit": 0.4}, "without_it_on_the_same_k_points": {"net_spin_moment_μB_per_formula_unit": 0.44}, "list_of_orders": [{"order": "parallel spins", "energy_meV_per_magnetic_atom": 0}, {"order": "no moments", "energy_meV_per_magnetic_atom": 92}]}, "structure": {"cell": {"a": 11.915, "b": 11.62, "c": 11.854, "beta": 120}, "sites": [["Ba", "4e", 0, 0.6683, 0.25], ["Ba", "8f", 0.0957, 0.2705, 0.1553], ["Ba", "8f", 0.1757, 0.0204, 0.4258], ["Pt", "4c", 0.25, 0.25, 0], ["N", "4e", 0, 0.136, 0.25]], "relaxed_in": "r²SCAN", "starting_structure": "a calculated one from the Alexandria database"}, "ground_state": {"method": "r²SCAN", "program": "dft", "energy_above_hull_meV_per_atom": 77}, "notes_on_the_results": {"notes": ["By their coarse meshes of k-points, the list's energies can be several meV off.", "The polarisation is averaged over about 0.1 eV, and is negative since it favours the minority spin.", "The magnetic order is undecided, since no order with opposed spins was tried. The values are for parallel spins. The moment lies between the atoms.", "This is the lowest state found from two collinear starts. The list's distances and energies, per Pt, are from rougher runs with fewer k-points, on the structure relaxed from parallel spins. With the two compared states relaxed and with the full k-points, the best other state lies 77 meV per Pt higher. Most of the moment lies outside the spheres of the atoms that count as magnetic, so these energies aren't couplings between those atoms' spins.", "Its states at the Fermi level have no value with spin–orbit coupling, since the ground state and the further runs with it and without it don't all have the same net moment, which may or may not be the coupling's doing."]}}